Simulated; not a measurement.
{"formula": "Ni2Rh2IrPt2", "space_group": "C2/m", "property": "magnetocrystalline anisotropy and orbital moments", "method": {"name": "r²SCAN with spin–orbit coupling, in the projected form, by second variation, summed by tetrahedra, without the spins' canting", "program": "dft", "known_error": "On 20 ferromagnetic metals in our tests, given their measured structures and orders, it had the measured easy direction for 16 and the anisotropy constant within a factor of two for 10, but another order can reverse its sign. r²SCAN has no unique form for spins that can tilt. On 60 random magnets with small cells, in the DFT code but with smearing, older PAW data and coarser k-meshes, the spin–orbit part in its multicollinear form, which we trust less, differed from the projected form's by a median of 21%, and had the other sign for 6."}, "notes": ["The anisotropy field is 2K/M, the magnetic hardness is √(K/μ₀M²), and the bound on the energy product is for a coercivity as large as that field.", "With so heavy an element, second variation can be a third off a self-consistent result.", "The anisotropy is for 0 K, and includes the dipolar energy. We haven't tested the orbital moments against measurements.", "The remaining notes are on the crystal's structure and ground state.", "r²SCAN can give a metal moments that are too large, or that the real one lacks, and can choose the wrong order."], "values": {"anisotropy_constant_MJ_per_m3": 7.43, "anisotropy_energy_meV_per_magnetic_atom": 0.88, "easy_axis": "[1 0 0.43]", "hard_axis": "b", "direction_is_clear_of_the_k_point_error": true, "anisotropy_field_T": 36, "magnetic_hardness_parameter": 5.9, "bound_on_the_energy_product_kJ_per_m3": 53, "spin_magnetisation_T": 0.52, "orbital_moments_μB": {"spins along [1 0 0.43]": {"Ni": 0.056, "Rh": 0.067, "Ir": 0.045, "Pt": 0.058}, "spins along [−0.13 0 1]": {"Ni": 0.04, "Rh": 0.051, "Ir": 0.103, "Pt": 0.043}}}, "structure": {"cell": {"a": 8.473, "b": 3.762, "c": 6.009, "beta": 97.55}, "sites": [["Ni", "4i", 0.2839, 0, 0.8683], ["Rh", "4i", 0.4297, 0, 0.2759], ["Ir", "2a", 0, 0, 0], ["Pt", "4i", 0.1456, 0, 0.4174]], "relaxed_in": "r²SCAN", "starting_structure": "a calculated one from the Alexandria database"}, "ground_state": {"method": "r²SCAN", "program": "dft", "energy_above_hull_meV_per_atom": 80, "magnetic_order": "ferromagnetic"}, "notes_on_the_results": {"notes": ["Spin–orbit coupling is added to the collinear state by second variation. In r²SCAN the spin moments within atomic spheres are Ni 1.02, Rh 0.63, Ir 0.65, Pt 0.22 μB. The magnetic atoms are taken to be those of Ni, Rh and Ir.", "The easiest direction is [1 0 0.43]. Spins along [−0.13 0 1] cost 0.88 meV per magnetic atom more, and along b, the hardest, 1.77. The barrier between the first two is K = 7.43 MJ/m³, to within about 0.30 from the k-points and how they are summed.", "In meV per magnetic atom, the energy along [−0.13 0 1] less that along [1 0 0.43] is made of +0.83 from spin–orbit coupling in second variation with smearing, +0.05 from removing the smearing and +0.00 from the dipolar fields between the atoms (without a sample's shape). Half the change in each element's spin–orbit energy is Ni −0.10, Rh +0.18, Ir +0.67, Pt −0.15. That splits what two elements cause together equally between them, and would add up to the first part if second order were exact.", "Orbital moments are means over a site's atoms, projected on orthogonalised (Löwdin) atomic orbitals, in second variation, and positive where parallel to the atom's spin.", "The dipolar part is summed over the spin density of the run without spin–orbit coupling. It leaves out each atom's field on itself, taking an atom to be all the points that lie nearest to it.", "In its projected form, r²SCAN sees the spin density only along the direction that is being tested, so a tilt of the spins away from that direction has no exchange field. Symmetry lets the spins cant when they lie along some of these directions. The projected form leaves out the energy of that canting, which can exceed the whole anisotropy, and reverse its sign.", "The finest k-mesh has 3,840 points. The directions' energies are summed on it by tetrahedra, which have no smearing but converge more slowly with the k-mesh. The density, the spin and orbital moments and the elements' shares have a Gaussian smearing of 0.1 eV. The PAW data and the cutoff, of 627 eV, are the defaults of the DFT code."]}, "run_times": {"this_property": ["r²SCAN single point (7 atoms, 480 k-points, spin-polarised): 30 s on 8 vCPUs (Intel Xeon).", "NumPy and SciPy, dipolar sum over the spin density: 2 s on 8 vCPUs (Intel Xeon).", "r²SCAN single point with force-theorem magnetic anisotropy, continued from the converged state (7 atoms, 480 k-points, 3,840-point k-mesh for the non-self-consistent bands, spin-polarised): 4.5 min on 8 vCPUs (Intel Xeon).", "Together these used 40 vCPU-minutes."]}}